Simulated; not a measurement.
{"formula": "Os2O5", "space_group": "C2/c", "property": "Mössbauer parameters", "of": {"nucleus": "189Os"}, "method": {"name": "r²SCAN", "program": "dft", "known_error": "These runs use the DFT code's usual PAW data, as the ground state did."}, "notes": ["The parameters are for atoms at rest. Velocities are for the γ ray of 36.2 keV. The coupling is eQVzz, for the ground level's tabulated quadrupole moment Q of +860 mb (Stone, IAEA, INDC(NDS)-0833, 2021).", "The hyperfine field rests on the calculated magnetic order, leaves out its orbital and dipolar parts, which can be as large, and isn't given as a value. It has hardly been tested at this nucleus, and may be several times off.", "The isomer shift is against a source of ¹⁸⁹Ir, from the density at the nucleus by a straight line that is fitted to the measured shifts of 5 sites. So few sites, none of them in an alloy, make the known error itself unsure, and three of them are complex ions, which we calculated in salts of our own choice. We haven't compared this nucleus's calculated couplings with measured ones.", "Spin–orbit coupling is left out, which can move the gradients at and beside Os. In our tests it moved some heavy elements' by next to nothing, and Bi's in Bi₂Se₃ by over half.", "The gradients are those of the magnetic state, whose order, uneven filling of the orbitals or slight distortion can give a site a gradient or an asymmetry that the structure's symmetry forbids.", "The gradient at Os depends on how its open d shell is filled, which spin–orbit coupling, left out here, can change. In our tests on four salts of Fe with nearly degenerate d orbitals, the splittings were mostly 1.6 to 3 times too large.", "The remaining notes are on the crystal's structure and ground state.", "The magnetic orders were compared without spin–orbit coupling, which is strong on Os, and can change which is lowest.", "r²SCAN can choose the wrong magnetic order, or give one to a crystal that really has none."], "caution": "The crystal's structure or ground state is in some doubt; see the notes after the results.", "structure": {"cell": {"a": 12.352, "b": 4.736, "c": 5.319, "beta": 102.06}, "sites": [["Os", "8f", 0.141, 0.2443, 0.283], ["O", "4e", 0, 0.4087, 0.25], ["O", "8f", 0.104, 0.0633, 0.9679], ["O", "8f", 0.2015, 0.4193, 0.631]], "relaxed_in": "r²SCAN", "starting_structure": "a calculated one from the Open Quantum Materials Database"}, "values": {"sites": {"Os": {"isomer_shift_mm_per_s": 0.07, "quadrupole_coupling_mm_per_s": 4.83, "Vzz_1e21_V_per_m2": 6.79, "asymmetry": 0.37, "Vzz_axis": "at 76° to its shortest bond (to O)", "contact_hyperfine_field_T": null}}}, "ground_state": {"method": "r²SCAN", "program": "dft", "energy_above_hull_meV_per_atom": 0, "magnetic_order": "antiferromagnetic"}, "notes_on_the_results": {"notes": ["At Os the calculation gives a contact hyperfine field of size 78.9 T.", "By Löwdin's projections in the DFT code, Os's d orbitals hold 5.80 electrons, and dxy + dx²−y² − (dxz + dyz)/2 − dz² is −0.02, with z along the axis of Vzz. These counts move charge from anions to cations, so they compare only between sites with like neighbours, and to about 0.03 electron. A positive imbalance makes Vzz more positive, but uneven p orbitals, which aren't counted, often outweigh it.", "The remaining notes are on the crystal's structure and ground state.", "Without a U, the gap in r²SCAN of a compound with moments on an open d shell can be several times too narrow."]}, "run_times": {"this_property": ["r²SCAN single point with electric field gradients (14 atoms, 288 k-points, spin-polarised): 4.3 min on 4 vCPUs (Intel Xeon).", "r²SCAN single point (14 atoms, 288 k-points, spin-polarised): 65 s on 16 vCPUs (Intel Xeon).", "Together these used 35 vCPU-minutes."]}}